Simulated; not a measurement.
{"formula": "CaMgGa", "space_group": "P-62m", "property": "relaxed structure and formation energy", "method": {"name": "r²SCAN", "program": "dft", "known_error": "On alloys and other crystals with few anions or none in our tests, it missed measured formation enthalpies by 0.05 eV per atom and volumes by 1.5% on average. Its competing phases and elements may have used one too. Put on one zero, their energies agreed within 0.13 meV per atom in nine of ten, but about one magnetic run in fifty ended in another state."}, "notes": ["A learned potential took the relaxation's first steps, and DFT finished it. No distortion of lower symmetry was looked for, except any that an order of spins or orbitals brings, so the crystal may be unstable against one.", "The hull is built from a list of measured and predicted phases of these elements, in the same method. Most of those were relaxed by a learned potential and then loosely by DFT, which in a few left the potential's cell as it was.", "The states at the Fermi level are averaged over about 0.1 eV.", "A label such as Ga1 counts that element's sites, in the structure's order.", "The formation energy is relative to fcc Ca, hcp Mg and α-Ga.", "Our list of phases has no other structure of this formula, so none was compared."], "values": {"formation_energy_eV_per_atom": -0.394, "energy_above_hull_meV_per_atom": 0, "cohesive_energy_eV_per_atom": 2.61, "band_gap_eV": 0.0, "states_at_fermi_level_per_eV_per_atom": 0.62, "unenhanced_sommerfeld_coefficient_mJ_per_K2_per_mol_of_atoms": 1.45, "density_g_per_cm3": 3.06, "volume_Å3_per_atom": 24.24, "magnetic_order": "none", "dimensions_of_bonding": 3, "is_polar": false, "nearest_neighbours_Å": {"Mg–Ga": 2.84, "Ca–Ga": 3.15}, "neighbours": {"Ca": "5 Ga (4 at 3.15 and 1 at 3.18 Å) and 6 Mg (2 at 3.38 and 4 at 3.50 Å)", "Mg": "4 Ga (2 at 2.84 and 2 at 2.97 Å), 2 Mg at 3.24 Å and 6 Ca (2 at 3.38 and 4 at 3.50 Å)", "Ga1": "6 Mg at 2.84 Å and 3 Ca at 3.18 Å", "Ga2": "3 Mg at 2.97 Å and 6 Ca at 3.15 Å"}, "lowest_mixture_of_other_formulas": [{"formula": "CaMg2Ga", "space_group": "Cmcm", "share_of_atoms": 0.667, "formation_energy_eV_per_atom": -0.301, "structure_is_from": "Alexandria"}, {"formula": "CaGa", "space_group": "Cmcm", "share_of_atoms": 0.333, "formation_energy_eV_per_atom": -0.534, "structure_is_from": "the Materials Project"}], "energy_above_that_mixture_meV_per_atom": -16}, "structure": {"cell": {"a": 7.679, "c": 4.271}, "sites": [["Ca", "3f", 0.4147, 0, 0], ["Mg", "3g", 0.7566, 0, 0.5], ["Ga", "1a", 0, 0, 0], ["Ga", "2d", "1/3", "2/3", 0.5]], "relaxed_in": "r²SCAN", "before_relaxation": {"source": "a calculated one from the Alexandria database", "space_group": "P-62m", "cell": {"a": 7.818, "c": 4.169}, "sites": [["Ca", "3f", 0.412, 0, 0], ["Mg", "3g", 0.7536, 0, 0.5], ["Ga", "1a", 0, 0, 0], ["Ga", "2d", "1/3", "2/3", 0.5]]}}, "notes_on_the_results": {"notes": ["The relaxed crystal is itself among the listed phases, one from Alexandria.", "No lower state came from starting with parallel or opposed spins."]}, "run_times": {"relaxation_and_ground_state": ["The learned potential PET-MAD, first guess at the structure, which DFT may not use (9 atoms): 11 s on 4 vCPUs (Intel Xeon).", "r²SCAN single point, 8 runs (9 atoms): from 9 s (200 k-points, light settings) to 30 s (200 k-points, spin-polarised, light settings) on 4 vCPUs (AMD EPYC), summing to 3.0 min.", "r²SCAN single point, 3 runs (18 atoms, spin-polarised, light settings): from 20 s (100 k-points) to 27 s (144 k-points) on 16 vCPUs (AMD EPYC), summing to 69 s.", "r²SCAN relaxation (9 atoms, 225 k-points, 5 steps): 22 s on 4 vCPUs (AMD EPYC).", "r²SCAN single point with band energies (9 atoms, 225 k-points, bands at 116 k-points): 10 s on 16 vCPUs (AMD EPYC).", "Together these used 35 vCPU-minutes."]}}